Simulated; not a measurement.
{"formula": "Ti2FePdPt2Al2", "space_group": "P-4m2", "property": "magnetocrystalline anisotropy and orbital moments", "method": {"name": "r²SCAN with spin–orbit coupling, in the projected form, by second variation, summed by tetrahedra", "program": "dft", "known_error": "On 20 ferromagnetic metals in our tests, given their measured structures and orders, it had the measured easy direction for 16 and the anisotropy constant within a factor of two for 10, but another order can reverse its sign. r²SCAN has no unique form for spins that can tilt. On 60 random magnets with small cells, in the DFT code but with smearing, older PAW data and coarser k-meshes, the spin–orbit part in its multicollinear form, which we trust less, differed from the projected form's by a median of 21%, and had the other sign for 6. In the projected form, second variation came within 10% of self-consistent runs for 56 of the 58 of those that had both."}, "notes": ["In the calculated order, spins are opposed in all of the Fe–Fe pairs at 4.32 Å and in none at 6.11 Å. The real crystal's pattern can be another.", "With so heavy an element, second variation can be a third off a self-consistent result.", "The anisotropy is for 0 K, and includes the dipolar energy. We haven't tested the orbital moments against measurements.", "An element's sites are numbered as they come in the structure.", "The remaining notes are on the crystal's structure and ground state.", "r²SCAN can give a metal moments that are too large, or that the real one lacks, and can choose the wrong order."], "structure": {"cell": {"a": 4.324, "c": 6.205}, "sites": [["Ti", "2g", 0, 0.5, 0.2402], ["Fe", "1a", 0, 0, 0], ["Pd", "1c", 0.5, 0.5, 0.5], ["Pt", "1b", 0.5, 0.5, 0], ["Pt", "1d", 0, 0, 0.5], ["Al", "2g", 0, 0.5, 0.7531]], "relaxed_in": "r²SCAN", "starting_structure": "a calculated one from the Open Quantum Materials Database"}, "values": {"anisotropy_constant_MJ_per_m3": -0.54, "anisotropy_energy_meV_per_magnetic_atom": -0.39, "easy_plane_at_right_angles_to": "c", "direction_is_clear_of_the_k_point_error": true, "orbital_moments_μB": {"spins along c": {"Fe": 0.017, "Pt2": 0.003}, "spins along a": {"Fe": 0.018, "Pt2": 0.015}}}, "ground_state": {"method": "r²SCAN", "program": "dft", "energy_above_hull_meV_per_atom": 0, "magnetic_order": "antiferromagnetic"}, "notes_on_the_results": {"notes": ["Spin–orbit coupling is added to the collinear state by second variation. In r²SCAN the spin moments within atomic spheres are Fe ±2.23, Pt2 ±0.05 μB.", "The spins lie in the plane at right angles to c. Along c they cost 0.389 meV per magnetic atom more, so K = −0.54 MJ/m³, to within about 0.12 from the k-points and how they are summed.", "In meV per magnetic atom, the energy along a less that along c is made of −0.289 from spin–orbit coupling in second variation with smearing, −0.107 from removing the smearing and +0.007 from the dipolar fields between the atoms (without a sample's shape). Half the change in each element's spin–orbit energy is Ti +0.025, Fe +0.041, Pd −0.026, Pt −0.339, Al −0.003. That splits what two elements cause together equally between them, and would add up to the first part if second order were exact.", "Orbital moments are means over a site's atoms, projected on orthogonalised (Löwdin) atomic orbitals, in second variation, and positive where parallel to the atom's spin.", "The dipolar part is summed over the spin density of the run without spin–orbit coupling. It leaves out each atom's field on itself, taking an atom to be all the points that lie nearest to it.", "In its projected form, r²SCAN sees the spin density only along the direction that is being tested, so a tilt of the spins away from that direction has no exchange field.", "The finest k-mesh has 5,832 points. The directions' energies are summed on it by tetrahedra, which have no smearing but converge more slowly with the k-mesh. The density, the spin and orbital moments and the elements' shares have a Gaussian smearing of 0.1 eV. The PAW data and the cutoff, of 627 eV, are the defaults of the DFT code."]}, "run_times": {"this_property": ["r²SCAN single point (16 atoms, 216 k-points, spin-polarised): 62 s on 8 vCPUs (Intel Xeon).", "NumPy and SciPy, dipolar sum over the spin density: 12 s on 8 vCPUs (Intel Xeon).", "r²SCAN single point with force-theorem magnetic anisotropy, continued from the converged state, 2 runs (16 atoms, 216 k-points, spin-polarised): 9.5 min (1,728-point k-mesh for the non-self-consistent bands) and 19 min (5,832-point k-mesh for the non-self-consistent bands) on 8 vCPUs (Intel Xeon).", "Together these used 4.0 vCPU-hours."]}}